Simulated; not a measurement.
{"formula": "Sr3Fe2PdO9", "space_group": "P-3m1", "property": "band gap", "method": {"name": "HSE06, without phonons or spin–orbit coupling", "program": "dft", "known_error": "In our tests HSE06 and r²SCAN disagreed on which magnets are half-metals, as on Co₂MnSi and Co₂FeSi, and we have no test of one spin's gap against measurement."}, "notes": ["HSE06 exaggerates a metal's splitting of the spins, and can make a half-metal of one that really has no such gap, or no moments.", "The calculation keeps the crystal's symmetry, so it could miss a gap that needs orbitals or charges to order, or atoms to pair.", "Spin–orbit coupling, which is left out, can open a gap in a partly filled 4d or 5d shell.", "The remaining notes are on the crystal's structure and ground state.", "r²SCAN+U can choose the wrong magnetic order, or give one to a crystal that really has none."], "caution": "Some of these results are doubtful; see the notes after them.", "structure": {"cell": {"a": 5.488, "c": 6.728}, "sites": [["Sr", "1a", 0, 0, 0], ["Sr", "2d", "1/3", "2/3", 0.3368], ["Fe", "2d", "1/3", "2/3", 0.8368], ["Pd", "1b", 0, 0, 0.5], ["O", "3e", 0.5, 0, 0], ["O", "6i", 0.1694, 0.8306, 0.6717]], "relaxed_in": "r²SCAN+U (U = 2.5 eV on Fe)", "starting_structure": "a calculated one from the Alexandria database"}, "values": {"band_gap_eV": 0.0, "gap_of_one_spin_eV": 2.04, "sizes_of_the_largest_moments_within_atomic_spheres_μB": {"Fe": 3.48, "Pd": 0.24}}, "ground_state": {"method": "r²SCAN+U", "program": "dft", "energy_above_hull_meV_per_atom": 35, "band_gap_eV": 0.0, "magnetic_order": "ferromagnetic"}, "notes_on_the_results": {"notes": ["It is a half-metal in HSE06: the minority spin has a gap of 2.04 eV, with the Fermi level about 0.4 eV above the gap's lower edge.", "In r²SCAN+U it isn't a half-metal.", "HSE06's run for the gap ends with other moments than the ground state's: the net moment per formula unit goes from 8.35 to 8.00 μB.", "The remaining notes are on the crystal's structure and ground state.", "The crystal comes out as a metal with its U, which suits insulators: a U favours moments, and an order of charges or orbitals that would open a gap can be missed."]}, "run_times": {"this_property": ["HSE06 single point with band energies, 2 runs (15 atoms, 100 k-points, bands at 8 k-points, spin-polarised): 4.3 to 4.9 min each on 16 vCPUs (AMD EPYC).", "PBEsol+U single point, 6 runs (15 atoms, 18 k-points, spin-polarised): 9 to 14 s each on 4 vCPUs (AMD EPYC), summing to 71 s.", "PBEsol+U search for the lowest filling of the orbitals (15 atoms, 18 k-points, spin-polarised, light settings): 6 s on 4 vCPUs (AMD EPYC).", "Together these used 2.6 vCPU-hours."]}}